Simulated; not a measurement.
{"formula": "Rb2KNpSe4", "space_group": "P2/m", "property": "refractive index and optical absorption", "method": {"name": "r²SCAN+rVV10 by independent particles, moved to HSE06's gap, without excitons, local fields, phonons or spin–orbit coupling", "program": "dft", "known_error": "We have no test on magnets, and in our tests on 54 other crystals with direct gaps over 1.2 eV, it missed the refractive index measured below the gap by 3% on average."}, "notes": ["In a magnet one shift for all transitions is crude, and those within an ion's own shell, which colour many such crystals, are missing. With Np, spin–orbit coupling could lower the edge by anything from almost nothing to about 1.2 eV, and no value from this spectrum is corrected for that. If p, d or f levels of Np form a band edge, spin–orbit coupling mixes them, which can brighten a weak or forbidden transition, though not one that parity forbids, and can shrink the spread between polarisations. r²SCAN+rVV10 misplaces the f levels of Np, so the transitions from or to them are unreliable.", "Spin–orbit coupling, which is left out, splits a partly filled f shell, and may change the gap and this spectrum markedly.", "The onsets share the error of HSE06's gap. We have no test on such magnets, and in our tests on four magnetic dioxides of actinides HSE06 missed the measured gap by 0.3 eV on average.", "The remaining notes are on the crystal's structure and ground state.", "A partly filled 5f shell has several states in r²SCAN, and a calculation can end in one that is up to 0.1 eV per atom above the lowest, with another gap and another ranking of the magnetic orders.", "The ground state's moments on neptunium are the spins alone, without the orbital moments that spin–orbit coupling brings. The real moments on neptunium, and their order, may be quite different, or they may vanish.", "r²SCAN puts the filled 5f levels of neptunium too high and the empty ones too low, so the real gap may be much wider than r²SCAN's.", "r²SCAN+rVV10 can choose the wrong magnetic order, or give one to a crystal that really has none."], "caution": "Some of these results are doubtful; see the notes after them.", "values": {"refractive_index_at_long_wavelengths": 2.54, "electronic_permittivity": 6.43, "refractive_index_at_589_nm": 2.31, "refractive_index_at_589_nm_by_polarisation": {"along b": 2.2, "at 52° from a": 2.18, "at 34° from c": 2.55}, "birefringence_at_long_wavelengths": 0.466, "birefringence_at_589_nm": 0.372, "abbe_number": null, "onset_of_direct_absorption_at_1_per_μm_eV": 1.06, "onset_above_band_gap_eV": 0.25, "onset_of_direct_absorption_at_10_per_μm_eV": 1.31, "direct_absorption_at_589_nm_per_μm": 8.1, "efficiency_of_an_ideal_solar_cell_0.5_μm_thick_by_direct_absorption_percent": 22.4}, "structure": {"cell": {"a": 7.856, "b": 4.345, "c": 8.172, "beta": 107.94}, "sites": [["Rb", "1a", 0, 0, 0], ["Rb", "1e", 0.5, 0.5, 0], ["K", "1f", 0, 0.5, 0.5], ["Np", "1g", 0.5, 0, 0.5], ["Se", "2m", 0.289, 0, 0.699], ["Se", "2n", 0.2976, 0.5, 0.3025]], "relaxed_in": "r²SCAN+rVV10", "starting_structure": "a calculated one from the Alexandria database"}, "ground_state": {"method": "r²SCAN+rVV10", "program": "dft", "energy_above_hull_meV_per_atom": 78, "magnetic_order": "antiferromagnetic"}, "notes_on_the_results": {"notes": ["Every transition is moved up by 0.26 eV, which makes the least direct gap 1.00 eV, as in HSE06. The band gap in HSE06 is 0.81 eV, and without phonons nothing is absorbed between the two.", "The transition across r²SCAN+rVV10's least direct gap is forbidden or nearly so: its Kane energy 2|p|²/m is under 0.01 eV. The first transition at that point whose mean Kane energy is 1 eV or more lies 2.58 eV higher.", "Some polarisation reaches 1 per μm at 1.01 eV, and at 1.32 eV all of them do, a spread of 0.31 eV. The first polarisation lies at 17° from c and the last at 37° from a, 88° apart.", "Up to 8 eV, the mean ε₂, smoothed by 0.1 eV, has peaks of 4.9 at 1.4 eV, 5.2 at 3.0 eV and 4.8 at 5.2 eV.", "Light of 589 nm lies above the direct gap, so the index there is the real part of a complex one, which we haven't tested and which can change fast with the wavelength. The mean index rises by 0.1914 from 656 to 486 nm, for an Abbe number of 6.8, which doesn't count, since the crystal absorbs at or near those wavelengths.", "Sunlight (AM1.5G) offers 53.6 mA/cm² above the band gap of 0.81 eV, of which a film 500 nm thick on a mirror, with no reflection at its front, absorbs 46.2 by direct transitions. With only the radiative loss of a perfect absorber with that gap, a film's efficiency would be 22.4%."]}, "run_times": {"this_property": ["HSE06 single point with band energies (16 atoms, 18 k-points, bands at 10 k-points, spin-polarised): 25 min on 16 vCPUs (Intel Xeon).", "HSE06 single point with band energies (16 atoms, 18 k-points, bands at 10 k-points, spin-polarised): 15 min on 32 vCPUs (Intel Xeon).", "PBEsol+U single point, 6 runs (16 atoms, 6 k-points, spin-polarised): 24 to 66 s each on 4 vCPUs (Intel Xeon), summing to 5.0 min.", "PBEsol+U search for the lowest filling of the orbitals (16 atoms, 6 k-points, spin-polarised, light settings): 2.6 min on 4 vCPUs (Intel Xeon).", "r²SCAN+rVV10 single point with independent-particle optics, 2 runs (16 atoms, 80 k-points, spin-polarised): 1.9 min (1 k-point for the optics, 51 empty bands) and 58 min (116 empty bands, k·p interpolation between the k-points) on 16 vCPUs (Intel Xeon).", "Together these used 31 vCPU-hours."]}}